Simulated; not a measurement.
{"formula": "LaPdPt2Ga2", "space_group": "P-3m1", "property": "Bader charges", "method": {"name": "r²SCAN, with Bader's analysis of the density", "program": "our DFT code", "known_error": "In our tests on over 100 crystals, our DFT code's and VASP's mean charges of an element differed by 0.01 e in the median, and by about 0.3 e at most, in perchlorates, where our DFT code's match a calculation with all the electrons."}, "notes": ["A Bader charge is not an oxidation state: in a salt it's usually smaller, and in an alloy it also counts how the atoms share the space.", "Our own script averages the atoms' charges, and gives any maximum of the density on a bond between two like atoms of a non-metal or metalloid to those atoms.", "Electrons between the atoms, as in an electride, count as an atom's unless the density has a maximum there.", "The values leave out spin–orbit coupling."], "structure": {"cell": {"a": 4.344, "c": 6.888}, "sites": [["La", "1a", 0, 0, 0], ["Pd", "1b", 0, 0, 0.5], ["Pt", "2d", "1/3", "2/3", 0.2875], ["Ga", "2d", "1/3", "2/3", 0.6683]], "relaxed_in": "r²SCAN", "starting_structure": "a calculated one from the Alexandria database"}, "values": {"mean_charges_e": {"La": 1.69, "Pd": -0.27, "Pt": -1.28, "Ga": 0.58}, "mean_basin_volumes_Å3": {"La": 21.2, "Pd": 16.6, "Pt": 24.1, "Ga": 13.3}}, "ground_state": {"method": "r²SCAN", "program": "our DFT code", "energy_above_hull_meV_per_atom": 0, "magnetic_order": "none"}, "run_times": {"this_property": ["Our DFT code, r²SCAN single point with Bader charges (6 atoms, 972 k-points): 20 s on 4 vCPUs (AMD EPYC)."]}}